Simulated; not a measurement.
{"formula": "YAgCl4", "space_group": "P2/m", "property": "electric field gradients and quadrupole couplings", "method": {"name": "r²SCAN+rVV10", "program": "dft", "known_error": "In our tests on 74 crystals, 83 quadrupole couplings of various elements lay typically 10% from the measured ones, and within 25% four times in five, though small ones can be far off."}, "notes": ["The gradients are for atoms at rest. Vzz is the tensor's principal value of largest size. A coupling is the size of eQVzz/h, for the isotope's tabulated quadrupole moment Q (Stone, IAEA, INDC(NDS)-0833, 2021). A site's number counts its element's sites in the structure's order.", "The remaining notes are on the crystal's structure and ground state.", "r²SCAN+rVV10 puts Cu's and Ag's filled d levels too high, so such a compound's gap is typically 1 to 2 eV too narrow, and can close."], "caution": "Some of these results are doubtful; see the notes after them.", "structure": {"cell": {"a": 5.88, "b": 3.981, "c": 6.778, "beta": 94.29}, "sites": [["Ag", "1a", 0, 0, 0], ["Y", "1f", 0, 0.5, 0.5], ["Cl", "2m", 0.2591, 0, 0.6547], ["Cl", "2n", 0.2377, 0.5, 0.1898]], "relaxed_in": "r²SCAN+rVV10", "starting_structure": "a calculated one from the Alexandria database"}, "values": {"sites": {"Ag": {"Vzz_1e21_V_per_m2": 6.26, "asymmetry": 0.2}, "Y": {"Vzz_1e21_V_per_m2": -5.06, "asymmetry": 0.92}, "Cl1": {"Vzz_1e21_V_per_m2": -2.74, "asymmetry": 0.94, "Vzz_axis": "towards a neighbouring Ag", "isotope": "35Cl", "quadrupole_coupling_size_MHz": 5.41, "highest_NQR_line_MHz": 3.08}, "Cl2": {"Vzz_1e21_V_per_m2": -1.64, "asymmetry": 0.39, "Vzz_axis": "along a", "isotope": "35Cl", "quadrupole_coupling_size_MHz": 3.23, "highest_NQR_line_MHz": 1.66}}}, "ground_state": {"method": "r²SCAN+rVV10", "program": "dft", "energy_above_hull_meV_per_atom": 49, "magnetic_order": "none"}, "notes_on_the_results": {"notes": ["By Löwdin's projections, Cl1's p orbital along the axis of Vzz holds 1.86 electrons, and the two across it 1.80 each on average; Cl2's p orbital along the axis of Vzz holds 1.85 electrons, and the two across it 1.83 each on average. These counts move charge from anions to cations, so they compare only between sites with like neighbours, and to about 0.03 electron. In our tests an imbalance of under 0.2 electron followed the gradient poorly.", "Where the asymmetry is near 1, Vzz's sign and axis say little.", "The remaining notes are on the crystal's structure and ground state.", "Started from a learned potential's guess instead, DFT relaxes the crystal into another form, with space group P2/m and 26.25 Å³ per atom, which is 3 meV per atom lower."]}, "run_times": {"this_property": ["r²SCAN+rVV10 single point with electric field gradients (6 atoms, 240 k-points): 11 s on 4 vCPUs (Intel Xeon).", "r²SCAN+rVV10 single point (6 atoms, 240 k-points): 13 s on 4 vCPUs (Intel Xeon).", "Together these used 96 vCPU-seconds."]}}